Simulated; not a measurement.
{"material": "amorphous SiO₂/largely crystalline HfO₂ with an oxide layer of 75% Sc and 25% Ta", "family": "dipole layers between amorphous silica and largely crystalline hafnia", "design": {"dopant": "Ta", "codopant": "Sc", "share": 75}, "added_cations_1e14_per_cm2": {"Sc": 5.44, "Ta": 1.81}, "method": "Learned potentials made this structure. NEP89 quenched the two films, and PET-MAD relaxed them, and then, with every mass set to 25 u, melted the middle of the stack at 5000 K, held it at 3200 K for 4.5 ps, cooled it to 1400 K in 9 ps and then to 100 K, and relaxed it. r²SCAN at 500 eV (PAW, Γ point, dipole correction) then relaxed it for up to 12 steps, towards 0.12 eV/Å. Atoms tagged 0 stayed where the potentials put them, and those tagged 2 moved as one body. The undoped stacks' and crystalline oxides' values were calculated beforehand in the DFT code, with the same PAW files. A threshold shift is the vacuum step of a blank, which is the same stack with a layer of HfO₂, less this stack's.", "check_against_measurements": "This method missed its check: for six elements, differences between mean shifts were 0.32 V off, where 0.25 was allowed and predicting no change gives 0.44. That supports a large change's direction, and not its size. The other quantities are unchecked. Measured with Sc alone, in other stacks: −0.05 V for a whole film of its oxide, with fixed charge taken out (Adachi et al., ECS Transactions 11(4), 157, 2007).", "limits": "There is no silicon channel, gate metal or fixed charge, and the layer was put at the interface by hand. The potentials have no explicit long-range electrostatics. PET-MAD's energies favour large dipoles more than r²SCAN's do, so it probably exaggerates differences between layers. The slab's free faces can set its gap. The melt's height is fixed by an assumed volume for each oxide, which the added thickness mostly repeats.", "note": "This is one small glass. Its step scatters from glass to glass by 0.6 to 1.2 V, depending on the layer, so only the mean of many is a prediction. A state's shares are as the DFT code divides it among the atoms, and another division would give other shares.", "zero_of_the_shifts": "The blank only adds HfO₂ to HfO₂, which should shift nothing, yet its vacuum step lies 0.26 ± 0.05 V from that of the stack with no layer, for an unknown cause. So the zero of these shifts is unsure by about that much, and those from the blank were mostly more negative than the measured ones. This layer's mean shift is negative from the blank and positive from the stack with no layer, so the calculation doesn't show which way it moves a threshold.", "threshold_shift_of_all_cells_V": {"mean": -0.131, "standard_error": 0.081, "cells": 126, "mean_from_the_stack_with_no_layer": 0.129}, "r2SCAN": {"vacuum_step_hafnia_less_silica_eV": -1.335, "slab_gap_eV": 4.403, "highest_filled_state_shares": {"Si": 0.02, "O": 0.95, "Hf": 0.02, "Sc": 0.01, "Ta": 0.0}, "lowest_empty_state_shares": {"Si": 0.01, "O": 0.38, "Hf": 0.34, "Sc": 0.2, "Ta": 0.08}, "threshold_shift_V": -0.807, "largest_force_left_eV_per_angstrom": 0.107, "dopants": {"Sc": {"effective_coordination_number": 5.24, "oxygen_bond_angstrom": 2.101, "share_of_its_oxygens_on_Si": 0.36, "share_of_its_oxygens_on_Hf": 0.57}, "Ta": {"effective_coordination_number": 4.44, "oxygen_bond_angstrom": 1.914, "share_of_its_oxygens_on_Si": 0.33, "share_of_its_oxygens_on_Hf": 0.22}}, "Si_O_Si_bridges": 42, "oxygens_on_one_Si": 12, "O_O_bonds": 0}, "structure_from_the_learned_potentials": {"cell_angstrom": [10.5, 10.5, 29.0], "elements": "Si Si O O O Si O Si Si O O Si O O Si O O O O O O Si O O Si Si Si Si O O O Si O O O O Si O Si O O O O O Si O O O Si O O Si O Si O O Si O O O Si O Si O O O O O Si O Si O Hf O Hf O O O O O O O O O Hf Hf Hf Hf O O O O O O O Hf Hf Hf O O O O O Hf Hf O O O O Hf O Hf O O O Hf O Hf Hf O Hf O O Hf O O O O Hf Hf Hf O Hf O O O O O Hf O Hf O O O O Sc Sc O O Sc O O O Sc O O O O Sc O Ta O O O Sc Ta", "tags": "1101001110111000010010110100001001100010000000110111110001011111001110111111111111212121212221121122212222212222121221221212122121211121211112221111111111111111111111", "positions_angstrom": [[2.522, 10.378, 15.154], [5.668, 7.5, 9.566], [6.332, 1.3, 5.276], [6.321, 7.16, 13.327], [5.314, 8.679, 8.483], [4.929, 1.329, 6.13], [5.201, 1.759, 11.482], [8.376, 4.263, 10.66], [1.244, 0.468, 12.44], [9.841, 3.925, 7.003], [7.535, 5.43, 11.466], [6.837, 1.654, 11.801], [1.868, 3.658, 11.3], [1.359, 10.039, 5.522], [8.41, 9.022, 7.47], [3.289, 8.158, 5.703], [5.456, 6.79, 6.499], [9.962, 4.729, 10.914], [3.045, 9.826, 7.715], [9.927, 9.384, 7.041], [4.454, 6.543, 10.094], [8.284, 3.799, 7.465], [2.923, 1.857, 9.909], [1.554, 3.59, 14.598], [10.483, 0.13, 6.168], [9.336, 9.065, 13.078], [7.74, 1.018, 6.05], [6.879, 6.454, 7.194], [4.402, 2.863, 6.21], [0.426, 1.409, 7.038], [0.663, 1.499, 11.323], [3.821, 6.833, 6.482], [3.861, 0.31, 5.439], [4.062, 10.069, 14.704], [2.678, 6.042, 15.057], [8.003, 7.577, 6.865], [0.567, 2.962, 7.429], [3.082, 6.84, 7.96], [1.469, 2.465, 10.309], [7.867, 2.301, 7.037], [8.279, 9.181, 9.062], [9.19, 0.723, 5.297], [6.716, 6.516, 8.813], [3.444, 5.372, 5.855], [4.472, 10.071, 8.489], [1.948, 3.514, 6.855], [6.906, 1.781, 13.443], [4.39, 10.285, 10.059], [2.856, 9.693, 6.085], [2.012, 9.054, 15.957], [7.811, 2.854, 11.284], [3.318, 5.813, 9.172], [6.367, 8.325, 10.747], [1.508, 5.159, 14.296], [8.104, 3.951, 9.056], [0.556, 2.949, 9.047], [3.469, 4.04, 6.805], [10.481, 9.992, 12.401], [7.447, 10.14, 6.832], [8.022, 9.701, 13.988], [6.855, 5.689, 12.949], [0.763, 2.411, 17.991], [1.057, 5.04, 11.245], [1.314, 5.651, 12.726], [3.98, 4.497, 8.31], [5.157, 0.792, 7.663], [1.908, 5.768, 10.018], [7.377, 0.255, 11.137], [3.859, 1.001, 10.944], [7.414, 4.981, 6.769], [7.71, 9.232, 10.616], [8.665, 8.506, 11.707], [7.674, 6.474, 19.539], [4.029, 7.574, 17.939], [7.676, 1.238, 19.645], [5.663, 4.544, 13.103], [6.227, 10.041, 16.122], [5.994, 5.256, 19.538], [7.576, 8.092, 18.284], [4.3, 2.392, 17.964], [4.382, 2.484, 14.711], [9.568, 2.489, 20.062], [2.442, 9.46, 23.716], [5.781, 7.758, 19.999], [2.44, 2.776, 22.19], [2.442, 3.779, 18.532], [5.939, 8.025, 22.196], [9.519, 8.874, 18.148], [4.19, 6.622, 21.71], [5.874, 2.449, 20.084], [9.441, 9.457, 23.72], [7.69, 9.144, 21.903], [2.439, 1.4, 23.662], [9.541, 7.776, 19.961], [2.501, 0.004, 19.775], [4.192, 0.111, 23.287], [2.402, 9.05, 18.317], [9.486, 3.793, 18.412], [2.44, 6.651, 23.665], [0.69, 9.144, 21.9], [0.693, 6.623, 21.709], [9.514, 1.504, 14.916], [0.69, 3.894, 21.897], [5.94, 2.777, 22.19], [7.691, 0.11, 23.288], [2.438, 4.209, 23.716], [7.689, 6.624, 21.709], [2.487, 5.209, 19.98], [4.189, 1.373, 21.706], [7.691, 5.36, 23.289], [0.693, 1.372, 21.704], [9.44, 2.776, 22.19], [7.95, 5.26, 17.765], [5.942, 4.205, 23.719], [0.805, 4.916, 18.151], [4.19, 5.36, 23.291], [7.692, 1.372, 21.705], [5.762, 8.83, 17.809], [0.691, 5.36, 23.288], [9.441, 6.647, 23.663], [0.652, 1.04, 19.553], [4.191, 3.894, 21.902], [2.445, 7.786, 20.018], [9.44, 8.026, 22.194], [0.696, 10.125, 18.084], [4.194, 9.147, 21.899], [9.44, 1.396, 23.658], [9.405, 5.28, 19.835], [2.442, 8.027, 22.193], [4.304, 1.081, 19.539], [0.691, 0.111, 23.286], [5.653, 7.567, 16.039], [4.214, 6.365, 19.621], [5.746, 4.535, 16.042], [5.94, 9.454, 23.724], [2.518, 1.135, 16.191], [9.441, 4.207, 23.717], [2.492, 2.485, 20.04], [8.816, 5.528, 15.868], [7.734, 2.665, 18.269], [0.719, 6.366, 19.609], [5.942, 1.394, 23.657], [7.691, 3.894, 21.9], [5.938, 6.646, 23.665], [3.978, 4.991, 17.925], [5.859, 8.734, 14.493], [0.674, 2.287, 15.736], [6.146, 0.012, 19.168], [7.84, 5.138, 14.172], [6.008, 3.794, 18.127], [6.707, 2.036, 15.937], [1.48, 0.566, 14.066], [9.596, 3.755, 16.362], [4.326, 6.072, 16.228], [9.266, 10.486, 19.572], [0.858, 7.634, 17.969], [8.719, 10.321, 16.874], [10.139, 8.125, 14.058], [0.621, 7.595, 15.652], [4.113, 10.177, 17.836], [5.946, 3.307, 14.541], [2.828, 0.308, 12.007], [9.317, 7.416, 16.535], [0.17, 5.732, 15.05], [4.663, 1.074, 16.24], [7.992, 0.626, 15.392]]}, "structure_after_r2SCAN": {"cell_angstrom": [10.5, 10.5, 29.0], "elements": "Si Si O O O Si O Si Si O O Si O O Si O O O O O O Si O O Si Si Si Si O O O Si O O O O Si O Si O O O O O Si O O O Si O O Si O Si O O Si O O O Si O Si O O O O O Si O Si O Hf O Hf O O O O O O O O O Hf Hf Hf Hf O O O O O O O Hf Hf Hf O O O O O Hf Hf O O O O Hf O Hf O O O Hf O Hf Hf O Hf O O Hf O O O O Hf Hf Hf O Hf O O O O O Hf O Hf O O O O Sc Sc O O Sc O O O Sc O O O O Sc O Ta O O O Sc Ta", "tags": "1101001110111000010010110100001001100010000000110111110001011111001110111111111111212121212221121122212222212222121221221212122121211121211112221111111111111111111111", "positions_angstrom": [[2.634, 10.245, 14.985], [5.665, 7.499, 9.562], [6.332, 1.3, 5.276], [6.348, 7.076, 13.188], [5.314, 8.679, 8.483], [4.929, 1.329, 6.13], [5.279, 1.786, 11.373], [8.435, 4.228, 10.63], [1.289, 0.414, 12.342], [9.841, 3.925, 7.003], [7.566, 5.404, 11.353], [6.904, 1.617, 11.711], [1.93, 3.638, 11.243], [1.359, 10.039, 5.522], [8.41, 9.022, 7.47], [3.289, 8.158, 5.703], [5.456, 6.79, 6.499], [10.008, 4.694, 10.898], [3.045, 9.826, 7.715], [9.927, 9.384, 7.041], [4.454, 6.543, 10.093], [8.284, 3.799, 7.465], [2.952, 1.85, 9.832], [1.698, 3.471, 14.425], [10.483, 0.13, 6.168], [9.469, 8.964, 12.947], [7.74, 1.018, 6.05], [6.879, 6.454, 7.194], [4.402, 2.863, 6.21], [0.426, 1.409, 7.038], [0.69, 1.497, 11.291], [3.821, 6.833, 6.482], [3.861, 0.31, 5.439], [4.164, 9.97, 14.479], [2.759, 5.952, 14.937], [8.003, 7.577, 6.865], [0.567, 2.962, 7.429], [3.082, 6.84, 7.96], [1.502, 2.446, 10.269], [7.867, 2.301, 7.037], [8.279, 9.181, 9.062], [9.19, 0.723, 5.297], [6.716, 6.516, 8.813], [3.444, 5.372, 5.855], [4.472, 10.071, 8.489], [1.948, 3.514, 6.855], [6.96, 1.669, 13.347], [4.408, 10.279, 10.056], [2.856, 9.693, 6.085], [2.195, 8.901, 15.782], [7.908, 2.81, 11.261], [3.333, 5.81, 9.16], [6.361, 8.318, 10.749], [1.629, 5.041, 14.157], [8.104, 3.951, 9.056], [0.556, 2.949, 9.047], [3.469, 4.04, 6.805], [10.595, 9.868, 12.191], [7.447, 10.14, 6.832], [8.172, 9.614, 13.854], [6.89, 5.617, 12.827], [0.896, 2.256, 17.745], [1.104, 5.01, 11.18], [1.436, 5.631, 12.632], [3.98, 4.497, 8.31], [5.157, 0.792, 7.663], [1.905, 5.751, 9.951], [7.429, 0.211, 11.09], [3.91, 1.042, 10.887], [7.414, 4.981, 6.769], [7.726, 9.181, 10.596], [8.712, 8.416, 11.619], [7.825, 6.312, 19.285], [4.172, 7.416, 17.711], [7.842, 1.063, 19.39], [5.708, 4.468, 12.964], [6.35, 9.95, 15.913], [6.143, 5.091, 19.291], [7.728, 7.958, 18.063], [4.45, 2.243, 17.732], [4.442, 2.402, 14.558], [9.735, 2.316, 19.813], [2.604, 9.267, 23.457], [5.924, 7.59, 19.736], [2.602, 2.583, 21.931], [2.594, 3.617, 18.285], [6.101, 7.832, 21.937], [9.662, 8.724, 17.923], [4.352, 6.428, 21.451], [6.034, 2.278, 19.831], [9.604, 9.263, 23.462], [7.852, 8.95, 21.644], [2.601, 1.206, 23.404], [9.701, 7.606, 19.706], [2.648, -0.168, 19.539], [4.354, -0.083, 23.029], [2.551, 8.896, 18.081], [9.646, 3.632, 18.177], [2.602, 6.457, 23.407], [0.852, 8.95, 21.641], [0.855, 6.429, 21.45], [9.594, 1.421, 14.688], [0.852, 3.7, 21.639], [6.102, 2.583, 21.932], [7.853, -0.084, 23.03], [2.6, 4.015, 23.458], [7.851, 6.43, 21.451], [2.633, 5.018, 19.744], [4.351, 1.179, 21.448], [7.853, 5.166, 23.03], [0.855, 1.178, 21.446], [9.603, 2.582, 21.931], [8.082, 5.113, 17.545], [6.104, 4.011, 23.46], [0.963, 4.763, 17.895], [4.352, 5.167, 23.032], [7.854, 1.178, 21.447], [5.904, 8.677, 17.61], [0.853, 5.166, 23.029], [9.603, 6.453, 23.404], [0.806, 0.872, 19.304], [4.353, 3.701, 21.643], [2.597, 7.602, 19.769], [9.603, 7.832, 21.935], [0.838, 9.971, 17.839], [4.356, 8.953, 21.64], [9.602, 1.202, 23.4], [9.562, 5.116, 19.591], [2.604, 7.833, 21.934], [4.454, 0.922, 19.299], [0.853, -0.083, 23.027], [5.791, 7.479, 15.843], [4.355, 6.184, 19.374], [5.871, 4.452, 15.862], [6.102, 9.261, 23.466], [2.651, 0.999, 16.017], [9.603, 4.013, 23.458], [2.643, 2.306, 19.78], [8.931, 5.406, 15.67], [7.903, 2.514, 18.044], [0.876, 6.196, 19.353], [6.104, 1.201, 23.399], [7.853, 3.701, 21.641], [6.1, 6.452, 23.406], [4.109, 4.84, 17.691], [5.951, 8.671, 14.305], [0.768, 2.15, 15.534], [6.301, -0.144, 18.936], [7.916, 5.058, 13.998], [6.172, 3.626, 17.887], [6.78, 1.962, 15.794], [1.491, 0.4, 13.977], [9.722, 3.616, 16.135], [4.457, 5.982, 16.036], [9.43, 10.314, 19.366], [1.012, 7.478, 17.722], [8.828, 10.26, 16.723], [10.309, 8.03, 13.894], [0.795, 7.436, 15.475], [4.264, 10.024, 17.617], [6.009, 3.208, 14.38], [2.886, 0.375, 11.965], [9.451, 7.286, 16.322], [0.272, 5.59, 14.874], [4.782, 0.948, 16.042], [8.089, 0.554, 15.238]]}, "run_times": ["melt and quench of 2 cells with the learned potential PET-MAD, 64 runs (166 atoms): 2,144 to 5,477 s each on 4 vCPUs (AMD EPYC, Intel Xeon).", "r²SCAN relaxation, 127 runs (166 atoms): 121 to 1,001 s each on 16 vCPUs (AMD EPYC, Intel Xeon).", "HSE06 single point, 4 runs (166 atoms): 422 to 528 s each on 16 vCPUs (AMD EPYC)."]}